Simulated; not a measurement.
{"formula": "MgHf2Mo", "space_group": "P4/mmm", "property": "orbital make-up of the electronic states", "method": {"name": "r²SCAN, with Löwdin's projections of the states", "program": "our DFT code", "known_error": "In our tests on 61 crystals, our DFT code and VASP agreed within 0.05 eV on a centre and 1 point on a share nine times in ten, but another choice of orbitals often changes a share by 10 to 60% of itself, and typically moves a centre by 0.1 eV, or by 0.3 for an early metal's d and 0.7 for a metal's p."}, "notes": ["Our DFT code projects the states on free atoms' orbitals, made orthogonal by Löwdin's method, and our own script averages over energy, so counts and shares are approximate.", "A shell's centre is the mean energy of the middle 80% of its filled states, over all its element's atoms, and its marks are the means around their 10% and 90% points. Its count includes its share of the bonds, so a formally empty shell has one too.", "Energies are from the Fermi level, and states are counted down to −17 eV. A shell may have gaps between its marks, so its centre is a mean and needn't be a level. Weight in a distant band can pull a mark far out, and the centre too.", "Densities of states are of both spins, and are converged to about 5%, except beside narrow peaks and in dips. Those at the Fermi level are averaged over about 0.1 eV, so beside a steep edge they take in its tail.", "The rest of the states lies in shells that aren't named, such as most elements' outer s, or in no orbital, as between the atoms. Most metals' empty p shells aren't projected on, so their neighbours' counts and shares take in part of that weight.", "These states are calculated without spin–orbit coupling, which would split Hf 5d."], "values": {"filled_shells": {"Hf 5d": {"electrons_per_atom": 3.1, "centre_eV": -1.66, "lower_mark_eV": -3.4, "upper_mark_eV": -0.3}, "Mo 4d": {"electrons_per_atom": 5.5, "centre_eV": -1.68, "lower_mark_eV": -3.2, "upper_mark_eV": -0.5}}, "states_at_the_fermi_level_per_eV_per_atom": 0.72, "mean_states_per_eV_per_atom_in_ranges_from_the_fermi_level": {"−1.5 to 0 eV": 1.13, "−0.3 to 0 eV": 0.93, "0 to 0.3 eV": 0.65, "0 to 1.5 eV": 0.57}, "shares_at_the_fermi_level_percent": {"Hf 5d": 51, "Mo 4d": 29, "the rest": 20}, "states_at_the_fermi_level_per_eV_per_atom_of_its_element": {"Hf 5d": 0.74, "Mo 4d": 0.84}}, "structure": {"cell": {"a": 3.395, "c": 7.028}, "sites": [["Mg", "1a", 0, 0, 0], ["Hf", "2h", 0.5, 0.5, 0.2844], ["Mo", "1b", 0, 0, 0.5]], "relaxed_in": "r²SCAN", "starting_structure": "a calculated one from the Alexandria database"}, "ground_state": {"method": "r²SCAN", "program": "our DFT code", "energy_above_hull_meV_per_atom": 51, "magnetic_order": "none"}, "notes_on_the_results": {"notes": ["Within 1.5 eV of the Fermi level the density of states, per eV and atom and averaged over about 0.1 eV, is highest (1.41) at −1.00 eV. It stays above half of that from −1.83 to +0.03 eV, which reaches beyond those 1.5 eV. Within 1.5 eV of the Fermi level it is lowest (0.25) at +0.90 eV."]}, "run_times": {"this_property": ["Our DFT code, r²SCAN single point with density of states (4 atoms, 605 k-points, 3,610-point k-mesh for the density of states): 18 s on 4 vCPUs (AMD EPYC)."]}}